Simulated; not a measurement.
{"formula": "CuSnSbS4", "space_group": "Imma", "property": "lattice thermal conductivity", "of": {"temperature_K": 300}, "method": {"name": "the phonons' Boltzmann equation with three-phonon, four-phonon and isotope scattering but none by electrons, and wave-like tunnelling between branches, on forces from r²SCAN", "program": "The DFT code, phono3py 4.13 and FourPhonon 1.3, with our own scripts for the force constants", "known_error": "In our test on six metals, against the lattice's part in published calculations that have the electrons' scattering, three came within 15% and three were about 2 to 4 times too high, and four carbides and nitrides that we checked for their high values were 4 to 9 times too high."}, "notes": ["The crystal is taken as perfectly ordered, and any mixing of its elements on one kind of site, as in a solid solution, would usually lower the conductivity, and greatly if their masses differ widely.", "The conductivity is a mean over directions, for the perfect lattice as it is at 0 K, whether or not that survives to this temperature.", "The force constants were fitted to the forces in 100 randomly displaced supercells, without the long-range forces of Born charges, which need a gap.", "In r²SCAN the crystal has no gap, or one of under 0.1 eV. Heat that electrons carry, which is most of a good metal's, is left out, and so is their scattering of phonons. In our test, InAs, InSb and black phosphorus, whose calculated gaps are under 0.1 eV, came within 13% of their measured conductivities. Cu, TiC and θ-TaN came within 15% of the lattice's part in published calculations that have that scattering, but W was 4 times as high. Al was about 2 to 3.5 times as high as published even without it. TiN, HfN, TaC and NbC, which were checked for their high values, were 4 to 9 times as high as published lattice parts.", "The strongest bonds set the cubic forces' share, which says little of a loosely held atom.", "The carriers' medians are weighted by the heat that each mode carries, and that of the free path needn't be the product of the other two. These medians follow whichever modes still carry the heat, so more scattering can raise them.", "Branches are counted from the lowest at each wavevector.", "The phonons' mesh has 630 wavevectors, and a listed mode's share of the heat is that of all its equivalent wavevectors together. The modes nearest Γ also stand for the longer waves that the mesh misses, so their shares, and those of the lowest frequencies, depend on the mesh.", "Tunnelling between branches is in the conductivity, and is left out of the shares of the heat and of the medians.", "The heat capacity and the diffusivity too are the vibrations' alone.", "The supercells' electrons are smeared by 0.2 eV, which weakens any anomaly that comes from the Fermi surface.", "Wavevectors q are in the reciprocal axes of the conventional cell.", "The values leave out spin–orbit coupling.", "The remaining notes are on the crystal's structure and ground state.", "r²SCAN puts Cu's and Ag's filled d levels too high, so such a compound's gap is typically 0.6 to 1.1 eV too narrow, and can close."], "caution": "Some of these results are doubtful; see the notes after them.", "structure": {"cell": {"a": 7.512, "b": 7.683, "c": 10.589}, "sites": [["Cu", "4e", 0, 0.25, 0.6316], ["Sn", "4a", 0, 0, 0], ["Sb", "4c", 0.25, 0.25, 0.25], ["S", "8h", 0, 0.0059, 0.7557], ["S", "8i", 0.2415, 0.25, 0.9916]], "relaxed_in": "r²SCAN", "starting_structure": "a calculated one from the Alexandria database"}, "values": {"conductivity_W_per_m_K": 2.0, "conductivity_by_axis_W_per_m_K": {"a": 2.2, "b": 2.0, "c": 1.9}, "isotopically_pure_conductivity_W_per_m_K": 2.0, "conductivity_in_100_nm_grains_W_per_m_K": 1.4, "conductivity_by_axis_within_one_100_nm_grain_W_per_m_K": {"a": 1.5, "b": 1.4, "c": 1.3}, "frequency_below_which_heat_is_carried_in_100_nm_grains_cm-1": {"50%": 43, "90%": 134}, "percent_of_heat_by_the_lowest_three_branches_in_100_nm_grains": 63, "lattice_thermal_diffusivity_mm2_per_s": 1.2, "isochoric_heat_capacity_MJ_per_m3_K": 1.77, "heat_carriers": {"median_free_path_nm": 44, "median_speed_km_per_s": 2.1, "median_lifetime_ps": 17, "percent_of_heat_capacity_that_carries_half_the_heat": 0.45}, "frequency_below_which_heat_is_carried_cm-1": {"50%": 32, "90%": 106}, "percent_of_heat_by_frequency_cm-1": {"0 to 20": 23, "20 to 40": 40, "40 to 60": 17, "60 to 80": 6, "80 to 100": 3, "100 to 120": 4, "120 to 140": 2, "140 to 160": 2, "over 160": 4}, "percent_of_heat_by_branch": {"1": 30, "2": 30, "3": 15, "4": 3, "5": 2, "6": 5, "7 to 42": 15}, "modes_that_carry_the_most_heat": [{"branch": 1, "at": "q = (1/9, 0, 0)", "equivalent_wavevectors": 2, "frequency_cm-1": 10, "speed_km_per_s": 2.1, "lifetime_ps": 190, "percent_of_heat": 3.0}, {"branch": 1, "at": "q = (0, 0, 1/5)", "equivalent_wavevectors": 2, "frequency_cm-1": 15, "speed_km_per_s": 2.4, "lifetime_ps": 100, "percent_of_heat": 2.8}, {"branch": 1, "at": "q = (1/9, 1/7, 1/5)", "equivalent_wavevectors": 8, "frequency_cm-1": 21, "speed_km_per_s": 2.1, "lifetime_ps": 44, "percent_of_heat": 2.6}, {"branch": 3, "at": "q = (1/9, 0, 0)", "equivalent_wavevectors": 2, "frequency_cm-1": 23, "speed_km_per_s": 4.6, "lifetime_ps": 34, "percent_of_heat": 2.5}, {"branch": 2, "at": "q = (1/9, 0, 0)", "equivalent_wavevectors": 2, "frequency_cm-1": 12, "speed_km_per_s": 2.4, "lifetime_ps": 120, "percent_of_heat": 2.4}, {"branch": 1, "at": "q = (1/9, 1/7, 0)", "equivalent_wavevectors": 4, "frequency_cm-1": 20, "speed_km_per_s": 2.4, "lifetime_ps": 51, "percent_of_heat": 2.3}, {"branch": 2, "at": "q = (0, 0, 1/5)", "equivalent_wavevectors": 2, "frequency_cm-1": 16, "speed_km_per_s": 2.5, "lifetime_ps": 72, "percent_of_heat": 2.3}, {"branch": 2, "at": "q = (1/9, 1/7, 1/5)", "equivalent_wavevectors": 8, "frequency_cm-1": 25, "speed_km_per_s": 2.4, "lifetime_ps": 27, "percent_of_heat": 2.2}], "heat_capacity_weighted_anharmonic_linewidth_percent_of_frequency": 5.0, "cubic_forces_at_classical_thermal_displacements_percent_of_harmonic": 20, "four_phonon_percent_of_heat_carrying_phonons_scattering": 11, "tunnelling_percent_of_conductivity": 14}, "ground_state": {"method": "r²SCAN", "program": "dft", "energy_above_hull_meV_per_atom": 64, "magnetic_order": "none"}, "notes_on_the_results": {"notes": ["The conductivity would be 13% higher without four-phonon scattering, and 1% lower in the relaxation-time approximation.", "Our own correction for the longest sound waves, which phono3py's mesh samples poorly, gives 14% of the conductivity.", "The grains' walls are taken to scatter every phonon. The conductivity in grains includes 0.29 W/(m K) of tunnelling, which was calculated again with the walls' scattering added to the modes' widths. The values by axis within one grain include tunnelling.", "Tunnelling isn't calculated again for the mean values without four-phonon scattering and with one isotope of each element, but is held at 0.28 W/(m K).", "By the fitted force constants, the lowest optical mode at Γ is 40 cm⁻¹, with 74% of its kinetic energy on Sb and 21% on Sn; and the lowest mode of the waves that double the cell, at q = (0, 1/2, 1/2), is 31 cm⁻¹, with 58% of its kinetic energy on Sb, 18% on Sn, 12% on Cu and 12% on S. Under 40 cm⁻¹ the fit can be off by tens of cm⁻¹, and can hide a weak instability. A mode can be low because its atoms are heavy, so these shares needn't show which atom is held most loosely.", "At 300 K its phonons are strongly damped. Heat then also shifts their frequencies, which is left out, and can change the value by a third or more.", "A separate calculation of its harmonic spectrum, by frozen waves, found no imaginary mode at its own wavevectors."]}, "run_times": {"this_property": ["Drawing of randomly displaced supercells: 2 s on 4 vCPUs (Intel Xeon).", "r²SCAN single point, 104 runs: from 16 s (56 atoms, 16 k-points) to 2.1 min (70 atoms, 36 k-points) on 16 vCPUs, summing to 56 min.", "phono3py and FourPhonon, phonon Boltzmann transport with three-phonon scattering and randomly sampled four-phonon processes, after a fit of force constants to given forces (14 atoms, 630 three-phonon q-points): 4.2 min on 16 vCPUs (AMD EPYC).", "Together these used 16 vCPU-hours."]}}